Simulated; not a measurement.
{"formula": "La2Rh4CuP3", "space_group": "P-4m2", "property": "optical response and colour of a metal", "method": {"name": "r²SCAN", "program": "dft", "known_error": "In our tests on 21 metals, its reflectance near 633 nm missed the measured one by 4 percentage points in the median, but by 19 to 28 in copper, TiN and AuAl₂, and in an earlier test by 38 in VN."}, "notes": ["The spectrum is that of independent particles, without local fields or spin–orbit coupling. The free electrons' damping isn't calculated, but taken as 0.1 eV. The transitions between bands are smeared by 0.1 eV, and their lifetimes, which would smooth peaks and dips, are left out.", "A reflectance is a flat surface's at normal incidence, and the colour is that of its mirror reflection in daylight. They and ε are means over polarisations. The film is free-standing and has that mean ε, and the sunlight is AM1.5G. The sphere is far smaller than the wavelength, and a value for a range is a mean over photon energy.", "r²SCAN misplaces the f levels of La, so the transitions from or to them are unreliable.", "The lowest plasmon is taken as the first energy at which ε₁ rises through zero with an ε₂ under 2, or under 5 if that zero is sharp. The strongest peak of energy loss can lie far higher. Over 8 eV ε₁ often grazes zero, so the plasmon can be many eV wide, and another zero could have counted. Its energy hasn't been tested against measurement."], "values": {"unscreened_plasma_energy_of_free_electrons_eV": 3.03, "least_unscreened_plasma_energy_over_polarisations_eV": 1.97, "polarisation_of_plasmon_and_onset": "across c", "lowest_plasmon_eV": 15.04, "interband_onset_eV": null, "reflectance_percent": {"450 nm": 44, "550 nm": 48, "633 nm": 53, "650 nm": 54}, "permittivity_at_633_nm": {"ε1": 0.86, "ε2": 20}, "interband_ε2": {"0.5 eV": 33, "0.75 eV": 31, "1 eV": 32, "1.25 eV": 27, "1.5 eV": 21, "2 eV": 19, "3 eV": 13, "5 eV": 8.3}, "colour_CIELAB": {"L*": 75, "a*": 3, "b*": 4, "C*": 5}, "sunlight_absorbed_by_an_opaque_piece_percent": 48, "daylight_through_a_10_nm_film_percent": 28, "width_of_hyperbolic_range_eV": 0.0, "absorption_of_a_small_sphere_in_water_um2_per_um3": {"400 to 700 nm": 15, "700 to 1350 nm": 5.0}, "mean_interband_ε2_from_800_to_2500_nm": 29}, "structure": {"cell": {"a": 4.141, "c": 9.861}, "sites": [["La", "2g", 0, 0.5, 0.2587], ["Rh", "1a", 0, 0, 0], ["Rh", "1b", 0.5, 0.5, 0], ["Rh", "2g", 0, 0.5, 0.6298], ["Cu", "1c", 0.5, 0.5, 0.5], ["P", "1d", 0, 0, 0.5], ["P", "2g", 0, 0.5, 0.8656]], "relaxed_in": "r²SCAN", "starting_structure": "a calculated one from the Alexandria database"}, "ground_state": {"method": "r²SCAN", "program": "dft", "energy_above_hull_meV_per_atom": 50, "magnetic_order": "none"}, "notes_on_the_results": {"notes": ["The free electrons' plasma energy is 3.03 eV (3.4 across c and 2.0 along c). The plasmon is given for light polarised across c, where the crystal conducts best. That polarisation's ε₁ first rises through zero at 0.72 eV, but with an ε₂ of 25 that is too damped to count as a plasmon. The lowest zero that is sharp, or has little loss, is the plasmon at 15.04 eV.", "For light polarised across c, the ε₂ of the transitions between bands is already over 1 at 0.3 eV, the lowest energy that is looked at, so no onset is given. A clear window, in which it stays under 1 just above the plasmon, is looked for only where the plasmon lies under 5 eV.", "At 633 nm, by axis, ε is 2.0 + 19i across c and −1.4 + 21i along c. Depending on the polarisation, it reflects 51% across c and 56% along c, a contrast of 5 points.", "The absorption of a small sphere of it in water has no strong, clear peak between 0.5 and 5 eV, but rises to 51 μm² per μm³ by 5 eV. The sphere's plasmon needs ε₁ near −3.5 and a small ε₂.", "From 1.82 eV to 2.85 eV, ε₁ is negative for one polarisation and positive for another, and that is the widest of several such stretches. But to count as hyperbolic it has to be larger in size than ε₂ in both, and no such range is 0.05 eV wide. Within that stretch it comes nearest at 2.56 eV, where ε is 5.1 + 14i across c and −1.6 + 15i along c."]}, "run_times": {"this_property": ["r²SCAN single point with independent-particle optics (10 atoms, 384 k-points, 192-point k-mesh for the optics, 159 bands, k·p interpolation between the k-points): 1.7 min on 4 vCPUs (AMD EPYC)."]}}